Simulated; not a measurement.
{"formula": "Ca2Ge7O16", "space_group": "P-4b2", "property": "shifts of the vibrations at Γ with pressure", "method": {"name": "harmonic modes at Γ, from force constants by perturbation theory in r²SCAN, in cells with 2% less and more volume, with the shape and atoms relaxed", "program": "The DFT code, with our own scripts for the modes and their slopes", "known_error": "In our tests on 14 insulators without moments, half of 62 measured slopes, all under 10 cm⁻¹ per GPa, were met within 0.4, and nine in ten within 1.1."}, "notes": ["A Grüneisen parameter is −d ln ν/d ln V, and a slope is that times the frequency over the bulk modulus, both at zero pressure and 0 K.", "Under 50 cm⁻¹ neither a Grüneisen parameter nor a slope counts as a value, since a small error in the forces can change them much.", "In our tests, two codes' Grüneisen parameters differed by up to 0.15 for lines above 170 cm⁻¹, and mostly by up to 0.4 for those from 90 to 150, and none under 90 was compared. For a line near 90 cm⁻¹ that pressure softens fast, they were −5.9 and −4.4.", "Polar modes are taken at their transverse frequencies.", "The remaining notes are on the crystal's structure and ground state.", "The gap in r²SCAN is typically 20 to 30% too narrow, by our tests."], "structure": {"cell": {"a": 11.372, "c": 4.651}, "sites": [["Ca", "4g", 0.1648, 0.6648, 0], ["Ge", "2d", 0, 0.5, 0.5], ["Ge", "4g", 0.3664, 0.8664, 0], ["Ge", "8i", 0.0666, 0.1875, 0.4904], ["O", "8i", 0.001, 0.3833, 0.2519], ["O", "8i", 0.0279, 0.2806, 0.7759], ["O", "8i", 0.0678, 0.8598, 0.3387], ["O", "8i", 0.1698, 0.2343, 0.2311]], "relaxed_in": "r²SCAN", "starting_structure": "a measured one from the Crystallography Open Database"}, "values": {"highest_mode_slope_cm-1_per_GPa": 2.8, "highest_mode_gruneisen_parameter": 0.39, "least_gruneisen_parameter_of_modes_from_50_cm-1": -1.9, "modes": [{"frequency_cm-1": 43, "symmetry": "B2", "allowed_in": "Raman and infrared", "gruneisen_parameter": null, "slope_cm-1_per_GPa": null, "kinetic_energy_and_motion": "Ge 41%, O 31%, Ca 28%"}, {"frequency_cm-1": 69, "symmetry": "A2", "allowed_in": "neither Raman nor infrared", "gruneisen_parameter": -1.9, "slope_cm-1_per_GPa": -1.1, "kinetic_energy_and_motion": "Ge 44%, O 31%, Ca 26%"}, {"frequency_cm-1": 86, "symmetry": "E", "allowed_in": "Raman and infrared", "gruneisen_parameter": -0.1, "slope_cm-1_per_GPa": -0.1, "kinetic_energy_and_motion": "Ge 64%, O 32%"}, {"frequency_cm-1": 103, "symmetry": "E", "allowed_in": "Raman and infrared", "gruneisen_parameter": 0.4, "slope_cm-1_per_GPa": 0.3, "kinetic_energy_and_motion": "Ge 66%, O 28%"}, {"frequency_cm-1": 111, "symmetry": "B1", "allowed_in": "Raman", "gruneisen_parameter": 1.2, "slope_cm-1_per_GPa": 1.1, "kinetic_energy_and_motion": "O 61%, Ge 39%"}, {"frequency_cm-1": 112, "symmetry": "A1", "allowed_in": "Raman", "gruneisen_parameter": 0.5, "slope_cm-1_per_GPa": 0.4, "kinetic_energy_and_motion": "Ge 68%, O 25%"}, {"frequency_cm-1": 113, "symmetry": "E", "allowed_in": "Raman and infrared", "gruneisen_parameter": 0.4, "slope_cm-1_per_GPa": 0.3, "kinetic_energy_and_motion": "Ca 51%, O 29%, Ge 20%"}, {"frequency_cm-1": 114, "symmetry": "A2", "allowed_in": "neither Raman nor infrared", "gruneisen_parameter": 0.1, "slope_cm-1_per_GPa": 0.1, "kinetic_energy_and_motion": "Ge 57%, O 25%, Ca 17%"}, {"frequency_cm-1": 115, "symmetry": "B2", "allowed_in": "Raman and infrared", "gruneisen_parameter": 0.7, "slope_cm-1_per_GPa": 0.6, "kinetic_energy_and_motion": "O 48%, Ge 43%"}, {"frequency_cm-1": 129, "symmetry": "A2", "allowed_in": "neither Raman nor infrared", "gruneisen_parameter": 0.9, "slope_cm-1_per_GPa": 0.9, "kinetic_energy_and_motion": "Ge 71%, O 24%"}, {"frequency_cm-1": 132, "symmetry": "E", "allowed_in": "Raman and infrared", "gruneisen_parameter": 0.8, "slope_cm-1_per_GPa": 0.8, "kinetic_energy_and_motion": "Ge 60%, O 25%, Ca 16%"}, {"frequency_cm-1": 150, "symmetry": "E", "allowed_in": "Raman and infrared", "gruneisen_parameter": -0.3, "slope_cm-1_per_GPa": -0.4, "kinetic_energy_and_motion": "O 49%, Ge 49%"}, {"frequency_cm-1": 153, "symmetry": "B1", "allowed_in": "Raman", "gruneisen_parameter": 0.1, "slope_cm-1_per_GPa": 0.1, "kinetic_energy_and_motion": "Ge 77%, O 21%"}, {"frequency_cm-1": 156, "symmetry": "B2", "allowed_in": "Raman and infrared", "gruneisen_parameter": 1.1, "slope_cm-1_per_GPa": 1.4, "kinetic_energy_and_motion": "Ca 53%, Ge 34%"}, {"frequency_cm-1": 169, "symmetry": "A1", "allowed_in": "Raman", "gruneisen_parameter": 0.1, "slope_cm-1_per_GPa": 0.1, "kinetic_energy_and_motion": "Ge 72%, O 16%"}, {"frequency_cm-1": 170, "symmetry": "A2", "allowed_in": "neither Raman nor infrared", "gruneisen_parameter": 1.5, "slope_cm-1_per_GPa": 2.1, "kinetic_energy_and_motion": "Ca 61%, Ge 28%"}, {"frequency_cm-1": 171, "symmetry": "E", "allowed_in": "Raman and infrared", "gruneisen_parameter": 1.29, "slope_cm-1_per_GPa": 1.8, "kinetic_energy_and_motion": "Ge 45%, O 29%, Ca 26%"}, {"frequency_cm-1": 182, "symmetry": "A2", "allowed_in": "neither Raman nor infrared", "gruneisen_parameter": 2.12, "slope_cm-1_per_GPa": 3.1, "kinetic_energy_and_motion": "Ca 54%, O 25%, Ge 21%"}, {"frequency_cm-1": 182, "symmetry": "B2", "allowed_in": "Raman and infrared", "gruneisen_parameter": 1.25, "slope_cm-1_per_GPa": 1.8, "kinetic_energy_and_motion": "Ca 61%, O 23%, Ge 15%"}, {"frequency_cm-1": 184, "symmetry": "E", "allowed_in": "Raman and infrared", "gruneisen_parameter": 0.79, "slope_cm-1_per_GPa": 1.2, "kinetic_energy_and_motion": "Ge 48%, Ca 30%, O 22%"}, {"frequency_cm-1": 188, "symmetry": "B1", "allowed_in": "Raman", "gruneisen_parameter": 0.98, "slope_cm-1_per_GPa": 1.5, "kinetic_energy_and_motion": "O 59%, Ge 41%"}, {"frequency_cm-1": 204, "symmetry": "B2", "allowed_in": "Raman and infrared", "gruneisen_parameter": 0.29, "slope_cm-1_per_GPa": 0.5, "kinetic_energy_and_motion": "O 61%, Ge 38%"}, {"frequency_cm-1": 209, "symmetry": "E", "allowed_in": "Raman and infrared", "gruneisen_parameter": 0.63, "slope_cm-1_per_GPa": 1.1, "kinetic_energy_and_motion": "O 53%, Ca 24%, Ge 23%"}, {"frequency_cm-1": 212, "symmetry": "A1", "allowed_in": "Raman", "gruneisen_parameter": 0.68, "slope_cm-1_per_GPa": 1.2, "kinetic_energy_and_motion": "O 50%, Ge 50%"}, {"frequency_cm-1": 214, "symmetry": "E", "allowed_in": "Raman and infrared", "gruneisen_parameter": 0.11, "slope_cm-1_per_GPa": 0.2, "kinetic_energy_and_motion": "O 47%, Ge 47%"}, {"frequency_cm-1": 218, "symmetry": "B2", "allowed_in": "Raman and infrared", "gruneisen_parameter": 0.22, "slope_cm-1_per_GPa": 0.4, "kinetic_energy_and_motion": "O 75%, Ge 15%"}, {"frequency_cm-1": 218, "symmetry": "B1", "allowed_in": "Raman", "gruneisen_parameter": 0.86, "slope_cm-1_per_GPa": 1.5, "kinetic_energy_and_motion": "Ge 65%, O 30%"}, {"frequency_cm-1": 223, "symmetry": "A2", "allowed_in": "neither Raman nor infrared", "gruneisen_parameter": -0.43, "slope_cm-1_per_GPa": -0.8, "kinetic_energy_and_motion": "O 68%, Ge 31%"}, {"frequency_cm-1": 225, "symmetry": "E", "allowed_in": "Raman and infrared", "gruneisen_parameter": 0.35, "slope_cm-1_per_GPa": 0.6, "kinetic_energy_and_motion": "O 60%, Ge 28%"}, {"frequency_cm-1": 231, "symmetry": "A1", "allowed_in": "Raman", "gruneisen_parameter": 0.44, "slope_cm-1_per_GPa": 0.8, "kinetic_energy_and_motion": "Ge 53%, O 44%"}, {"frequency_cm-1": 238, "symmetry": "E", "allowed_in": "Raman and infrared", "gruneisen_parameter": 0.22, "slope_cm-1_per_GPa": 0.4, "kinetic_energy_and_motion": "O 75%"}, {"frequency_cm-1": 253, "symmetry": "E", "allowed_in": "Raman and infrared", "gruneisen_parameter": 0.43, "slope_cm-1_per_GPa": 0.9, "kinetic_energy_and_motion": "Ge 58%, O 37%"}, {"frequency_cm-1": 254, "symmetry": "A2", "allowed_in": "neither Raman nor infrared", "gruneisen_parameter": 0.4, "slope_cm-1_per_GPa": 0.8, "kinetic_energy_and_motion": "O 57%, Ge 33%"}, {"frequency_cm-1": 258, "symmetry": "B2", "allowed_in": "Raman and infrared", "gruneisen_parameter": 0.26, "slope_cm-1_per_GPa": 0.5, "kinetic_energy_and_motion": "Ge 59%, O 39%"}, {"frequency_cm-1": 259, "symmetry": "B1", "allowed_in": "Raman", "gruneisen_parameter": 0.97, "slope_cm-1_per_GPa": 2.0, "kinetic_energy_and_motion": "O 57%, Ge 27%, Ca 17%"}, {"frequency_cm-1": 266, "symmetry": "E", "allowed_in": "Raman and infrared", "gruneisen_parameter": 0.76, "slope_cm-1_per_GPa": 1.6, "kinetic_energy_and_motion": "Ge 57%, O 26%, Ca 17%"}, {"frequency_cm-1": 270, "symmetry": "E", "allowed_in": "Raman and infrared", "gruneisen_parameter": 0.58, "slope_cm-1_per_GPa": 1.3, "kinetic_energy_and_motion": "O 52%, Ge 43%"}, {"frequency_cm-1": 272, "symmetry": "A2", "allowed_in": "neither Raman nor infrared", "gruneisen_parameter": 0.97, "slope_cm-1_per_GPa": 2.1, "kinetic_energy_and_motion": "Ge 64%, O 22%"}, {"frequency_cm-1": 282, "symmetry": "E", "allowed_in": "Raman and infrared", "gruneisen_parameter": 0.8, "slope_cm-1_per_GPa": 1.8, "kinetic_energy_and_motion": "O 51%, Ge 26%, Ca 22%"}, {"frequency_cm-1": 282, "symmetry": "A1", "allowed_in": "Raman", "gruneisen_parameter": 0.51, "slope_cm-1_per_GPa": 1.2, "kinetic_energy_and_motion": "O 56%, Ge 33%"}, {"frequency_cm-1": 296, "symmetry": "B1", "allowed_in": "Raman", "gruneisen_parameter": 0.65, "slope_cm-1_per_GPa": 1.6, "kinetic_energy_and_motion": "O 63%, Ge 30%"}, {"frequency_cm-1": 299, "symmetry": "B2", "allowed_in": "Raman and infrared", "gruneisen_parameter": 1.11, "slope_cm-1_per_GPa": 2.7, "kinetic_energy_and_motion": "Ge 50%, O 39%"}, {"frequency_cm-1": 313, "symmetry": "E", "allowed_in": "Raman and infrared", "gruneisen_parameter": 0.61, "slope_cm-1_per_GPa": 1.5, "kinetic_energy_and_motion": "Ge 49%, O 48%"}, {"frequency_cm-1": 316, "symmetry": "E", "allowed_in": "Raman and infrared", "gruneisen_parameter": 0.53, "slope_cm-1_per_GPa": 1.4, "kinetic_energy_and_motion": "O 82%"}, {"frequency_cm-1": 316, "symmetry": "B1", "allowed_in": "Raman", "gruneisen_parameter": 1.32, "slope_cm-1_per_GPa": 3.4, "kinetic_energy_and_motion": "Ca 58%, O 22%, Ge 20%"}, {"frequency_cm-1": 319, "symmetry": "A1", "allowed_in": "Raman", "gruneisen_parameter": 1.33, "slope_cm-1_per_GPa": 3.4, "kinetic_energy_and_motion": "O 56%, Ca 36%"}, {"frequency_cm-1": 328, "symmetry": "E", "allowed_in": "Raman and infrared", "gruneisen_parameter": 0.86, "slope_cm-1_per_GPa": 2.3, "kinetic_energy_and_motion": "Ge 59%, O 30%"}, {"frequency_cm-1": 332, "symmetry": "B2", "allowed_in": "Raman and infrared", "gruneisen_parameter": 0.39, "slope_cm-1_per_GPa": 1.1, "kinetic_energy_and_motion": "O 50%, Ge 47%"}, {"frequency_cm-1": 343, "symmetry": "A2", "allowed_in": "neither Raman nor infrared", "gruneisen_parameter": 0.88, "slope_cm-1_per_GPa": 2.5, "kinetic_energy_and_motion": "Ge 64%, O 34%"}, {"frequency_cm-1": 354, "symmetry": "A1", "allowed_in": "Raman", "gruneisen_parameter": 0.91, "slope_cm-1_per_GPa": 2.6, "kinetic_energy_and_motion": "O 50%, Ge 27%, Ca 23%"}, {"frequency_cm-1": 355, "symmetry": "B2", "allowed_in": "Raman and infrared", "gruneisen_parameter": 1.03, "slope_cm-1_per_GPa": 3.0, "kinetic_energy_and_motion": "Ge 70%, O 23%"}, {"frequency_cm-1": 365, "symmetry": "A2", "allowed_in": "neither Raman nor infrared", "gruneisen_parameter": 0.31, "slope_cm-1_per_GPa": 0.9, "kinetic_energy_and_motion": "O 66%, Ge 32%"}, {"frequency_cm-1": 365, "symmetry": "E", "allowed_in": "Raman and infrared", "gruneisen_parameter": 0.4, "slope_cm-1_per_GPa": 1.2, "kinetic_energy_and_motion": "O 65%, Ge 27%"}, {"frequency_cm-1": 374, "symmetry": "A2", "allowed_in": "neither Raman nor infrared", "gruneisen_parameter": 0.45, "slope_cm-1_per_GPa": 1.3, "kinetic_energy_and_motion": "Ge 49%, O 47%"}, {"frequency_cm-1": 381, "symmetry": "B1", "allowed_in": "Raman", "gruneisen_parameter": 0.31, "slope_cm-1_per_GPa": 0.9, "kinetic_energy_and_motion": "O 86%"}, {"frequency_cm-1": 383, "symmetry": "E", "allowed_in": "Raman and infrared", "gruneisen_parameter": 1.22, "slope_cm-1_per_GPa": 3.8, "kinetic_energy_and_motion": "O 52%, Ge 24%, Ca 24%"}, {"frequency_cm-1": 391, "symmetry": "E", "allowed_in": "Raman and infrared", "gruneisen_parameter": 0.77, "slope_cm-1_per_GPa": 2.4, "kinetic_energy_and_motion": "O 81%, Ge 19%"}, {"frequency_cm-1": 394, "symmetry": "A1", "allowed_in": "Raman", "gruneisen_parameter": 0.18, "slope_cm-1_per_GPa": 0.6, "kinetic_energy_and_motion": "O 87%"}, {"frequency_cm-1": 397, "symmetry": "B2", "allowed_in": "Raman and infrared", "gruneisen_parameter": 0.63, "slope_cm-1_per_GPa": 2.0, "kinetic_energy_and_motion": "O 87%"}, {"frequency_cm-1": 404, "symmetry": "A2", "allowed_in": "neither Raman nor infrared", "gruneisen_parameter": 0.68, "slope_cm-1_per_GPa": 2.2, "kinetic_energy_and_motion": "O 92%"}, {"frequency_cm-1": 438, "symmetry": "A1", "allowed_in": "Raman", "gruneisen_parameter": 0.94, "slope_cm-1_per_GPa": 3.3, "kinetic_energy_and_motion": "O 95%"}, {"frequency_cm-1": 441, "symmetry": "B1", "allowed_in": "Raman", "gruneisen_parameter": 0.47, "slope_cm-1_per_GPa": 1.7, "kinetic_energy_and_motion": "O 94%"}, {"frequency_cm-1": 443, "symmetry": "A2", "allowed_in": "neither Raman nor infrared", "gruneisen_parameter": 1.17, "slope_cm-1_per_GPa": 4.2, "kinetic_energy_and_motion": "O 92%"}, {"frequency_cm-1": 445, "symmetry": "B2", "allowed_in": "Raman and infrared", "gruneisen_parameter": 1.25, "slope_cm-1_per_GPa": 4.5, "kinetic_energy_and_motion": "O 97%; stretches Ge–O"}, {"frequency_cm-1": 454, "symmetry": "A1", "allowed_in": "Raman", "gruneisen_parameter": 0.66, "slope_cm-1_per_GPa": 2.4, "kinetic_energy_and_motion": "O 88%"}, {"frequency_cm-1": 456, "symmetry": "B1", "allowed_in": "Raman", "gruneisen_parameter": 0.88, "slope_cm-1_per_GPa": 3.3, "kinetic_energy_and_motion": "O 96%; stretches Ge–O"}, {"frequency_cm-1": 466, "symmetry": "E", "allowed_in": "Raman and infrared", "gruneisen_parameter": 0.98, "slope_cm-1_per_GPa": 3.7, "kinetic_energy_and_motion": "O 94%"}, {"frequency_cm-1": 474, "symmetry": "A2", "allowed_in": "neither Raman nor infrared", "gruneisen_parameter": 1.31, "slope_cm-1_per_GPa": 5.0, "kinetic_energy_and_motion": "O 83%, Ge 16%"}, {"frequency_cm-1": 476, "symmetry": "E", "allowed_in": "Raman and infrared", "gruneisen_parameter": 1.12, "slope_cm-1_per_GPa": 4.3, "kinetic_energy_and_motion": "O 85%"}, {"frequency_cm-1": 493, "symmetry": "A1", "allowed_in": "Raman", "gruneisen_parameter": 1.14, "slope_cm-1_per_GPa": 4.5, "kinetic_energy_and_motion": "O 81%, Ge 18%"}, {"frequency_cm-1": 509, "symmetry": "E", "allowed_in": "Raman and infrared", "gruneisen_parameter": 1.09, "slope_cm-1_per_GPa": 4.5, "kinetic_energy_and_motion": "O 72%, Ge 28%"}, {"frequency_cm-1": 511, "symmetry": "E", "allowed_in": "Raman and infrared", "gruneisen_parameter": 1.11, "slope_cm-1_per_GPa": 4.6, "kinetic_energy_and_motion": "O 83%, Ge 17%"}, {"frequency_cm-1": 511, "symmetry": "B2", "allowed_in": "Raman and infrared", "gruneisen_parameter": 1.03, "slope_cm-1_per_GPa": 4.3, "kinetic_energy_and_motion": "O 78%, Ge 21%; stretches Ge–O"}, {"frequency_cm-1": 521, "symmetry": "E", "allowed_in": "Raman and infrared", "gruneisen_parameter": 0.95, "slope_cm-1_per_GPa": 4.0, "kinetic_energy_and_motion": "O 75%, Ge 25%; stretches Ge–O"}, {"frequency_cm-1": 523, "symmetry": "A2", "allowed_in": "neither Raman nor infrared", "gruneisen_parameter": 1.0, "slope_cm-1_per_GPa": 4.2, "kinetic_energy_and_motion": "O 78%, Ge 22%; stretches Ge–O"}, {"frequency_cm-1": 525, "symmetry": "A1", "allowed_in": "Raman", "gruneisen_parameter": 1.11, "slope_cm-1_per_GPa": 4.7, "kinetic_energy_and_motion": "O 82%, Ge 18%; stretches Ge–O"}, {"frequency_cm-1": 532, "symmetry": "B1", "allowed_in": "Raman", "gruneisen_parameter": 1.11, "slope_cm-1_per_GPa": 4.8, "kinetic_energy_and_motion": "O 68%, Ge 32%"}, {"frequency_cm-1": 541, "symmetry": "B2", "allowed_in": "Raman and infrared", "gruneisen_parameter": 1.05, "slope_cm-1_per_GPa": 4.6, "kinetic_energy_and_motion": "O 60%, Ge 39%; stretches Ge–O"}, {"frequency_cm-1": 550, "symmetry": "E", "allowed_in": "Raman and infrared", "gruneisen_parameter": 1.02, "slope_cm-1_per_GPa": 4.5, "kinetic_energy_and_motion": "O 88%; stretches Ge–O"}, {"frequency_cm-1": 553, "symmetry": "A2", "allowed_in": "neither Raman nor infrared", "gruneisen_parameter": 1.19, "slope_cm-1_per_GPa": 5.3, "kinetic_energy_and_motion": "O 94%; stretches Ge–O"}, {"frequency_cm-1": 563, "symmetry": "B2", "allowed_in": "Raman and infrared", "gruneisen_parameter": 1.02, "slope_cm-1_per_GPa": 4.6, "kinetic_energy_and_motion": "O 87%; stretches Ge–O"}, {"frequency_cm-1": 585, "symmetry": "E", "allowed_in": "Raman and infrared", "gruneisen_parameter": 1.19, "slope_cm-1_per_GPa": 5.6, "kinetic_energy_and_motion": "O 94%"}, {"frequency_cm-1": 585, "symmetry": "B1", "allowed_in": "Raman", "gruneisen_parameter": 1.22, "slope_cm-1_per_GPa": 5.7, "kinetic_energy_and_motion": "O 89%"}, {"frequency_cm-1": 594, "symmetry": "A1", "allowed_in": "Raman", "gruneisen_parameter": 1.13, "slope_cm-1_per_GPa": 5.4, "kinetic_energy_and_motion": "O 99%"}, {"frequency_cm-1": 607, "symmetry": "E", "allowed_in": "Raman and infrared", "gruneisen_parameter": 1.03, "slope_cm-1_per_GPa": 5.1, "kinetic_energy_and_motion": "O 88%; stretches Ge–O"}, {"frequency_cm-1": 611, "symmetry": "B1", "allowed_in": "Raman", "gruneisen_parameter": 0.96, "slope_cm-1_per_GPa": 4.7, "kinetic_energy_and_motion": "O 84%; stretches Ge–O"}, {"frequency_cm-1": 696, "symmetry": "B2", "allowed_in": "Raman and infrared", "gruneisen_parameter": 1.04, "slope_cm-1_per_GPa": 5.9, "kinetic_energy_and_motion": "O 88%; stretches Ge–O"}, {"frequency_cm-1": 700, "symmetry": "E", "allowed_in": "Raman and infrared", "gruneisen_parameter": 1.07, "slope_cm-1_per_GPa": 6.0, "kinetic_energy_and_motion": "O 86%; stretches Ge–O"}, {"frequency_cm-1": 713, "symmetry": "E", "allowed_in": "Raman and infrared", "gruneisen_parameter": 0.99, "slope_cm-1_per_GPa": 5.7, "kinetic_energy_and_motion": "O 87%; stretches Ge–O"}, {"frequency_cm-1": 715, "symmetry": "A2", "allowed_in": "neither Raman nor infrared", "gruneisen_parameter": 1.0, "slope_cm-1_per_GPa": 5.8, "kinetic_energy_and_motion": "O 83%, Ge 17%; stretches Ge–O"}, {"frequency_cm-1": 719, "symmetry": "E", "allowed_in": "Raman and infrared", "gruneisen_parameter": 0.96, "slope_cm-1_per_GPa": 5.6, "kinetic_energy_and_motion": "O 88%; stretches Ge–O"}, {"frequency_cm-1": 735, "symmetry": "B2", "allowed_in": "Raman and infrared", "gruneisen_parameter": 0.84, "slope_cm-1_per_GPa": 5.0, "kinetic_energy_and_motion": "O 84%, Ge 16%; stretches Ge–O"}, {"frequency_cm-1": 762, "symmetry": "A1", "allowed_in": "Raman", "gruneisen_parameter": 0.96, "slope_cm-1_per_GPa": 5.9, "kinetic_energy_and_motion": "O 88%; stretches Ge–O"}, {"frequency_cm-1": 776, "symmetry": "E", "allowed_in": "Raman and infrared", "gruneisen_parameter": 1.0, "slope_cm-1_per_GPa": 6.3, "kinetic_energy_and_motion": "O 90%; stretches Ge–O"}, {"frequency_cm-1": 780, "symmetry": "B1", "allowed_in": "Raman", "gruneisen_parameter": 1.01, "slope_cm-1_per_GPa": 6.3, "kinetic_energy_and_motion": "O 88%; stretches Ge–O"}, {"frequency_cm-1": 786, "symmetry": "B1", "allowed_in": "Raman", "gruneisen_parameter": 0.79, "slope_cm-1_per_GPa": 5.0, "kinetic_energy_and_motion": "O 94%; stretches Ge–O"}, {"frequency_cm-1": 787, "symmetry": "A1", "allowed_in": "Raman", "gruneisen_parameter": 0.63, "slope_cm-1_per_GPa": 4.0, "kinetic_energy_and_motion": "O 91%; stretches Ge–O"}, {"frequency_cm-1": 787, "symmetry": "A2", "allowed_in": "neither Raman nor infrared", "gruneisen_parameter": 0.63, "slope_cm-1_per_GPa": 4.0, "kinetic_energy_and_motion": "O 90%; stretches Ge–O"}, {"frequency_cm-1": 795, "symmetry": "A2", "allowed_in": "neither Raman nor infrared", "gruneisen_parameter": 0.9, "slope_cm-1_per_GPa": 5.8, "kinetic_energy_and_motion": "O 86%; stretches Ge–O"}, {"frequency_cm-1": 797, "symmetry": "A1", "allowed_in": "Raman", "gruneisen_parameter": 0.92, "slope_cm-1_per_GPa": 5.9, "kinetic_energy_and_motion": "O 96%; stretches Ge–O"}, {"frequency_cm-1": 806, "symmetry": "E", "allowed_in": "Raman and infrared", "gruneisen_parameter": 0.99, "slope_cm-1_per_GPa": 6.4, "kinetic_energy_and_motion": "O 90%; stretches Ge–O"}, {"frequency_cm-1": 818, "symmetry": "B2", "allowed_in": "Raman and infrared", "gruneisen_parameter": 1.0, "slope_cm-1_per_GPa": 6.6, "kinetic_energy_and_motion": "O 90%; stretches Ge–O"}, {"frequency_cm-1": 823, "symmetry": "B1", "allowed_in": "Raman", "gruneisen_parameter": 0.86, "slope_cm-1_per_GPa": 5.7, "kinetic_energy_and_motion": "O 95%; stretches Ge–O"}, {"frequency_cm-1": 832, "symmetry": "A2", "allowed_in": "neither Raman nor infrared", "gruneisen_parameter": 0.83, "slope_cm-1_per_GPa": 5.5, "kinetic_energy_and_motion": "O 91%; stretches Ge–O"}, {"frequency_cm-1": 832, "symmetry": "E", "allowed_in": "Raman and infrared", "gruneisen_parameter": 0.83, "slope_cm-1_per_GPa": 5.6, "kinetic_energy_and_motion": "O 92%; stretches Ge–O"}, {"frequency_cm-1": 833, "symmetry": "A1", "allowed_in": "Raman", "gruneisen_parameter": 0.79, "slope_cm-1_per_GPa": 5.3, "kinetic_energy_and_motion": "O 95%; stretches Ge–O"}, {"frequency_cm-1": 855, "symmetry": "E", "allowed_in": "Raman and infrared", "gruneisen_parameter": 0.48, "slope_cm-1_per_GPa": 3.3, "kinetic_energy_and_motion": "O 93%; stretches Ge–O"}, {"frequency_cm-1": 857, "symmetry": "B2", "allowed_in": "Raman and infrared", "gruneisen_parameter": 0.43, "slope_cm-1_per_GPa": 3.0, "kinetic_energy_and_motion": "O 96%; stretches Ge–O"}, {"frequency_cm-1": 871, "symmetry": "E", "allowed_in": "Raman and infrared", "gruneisen_parameter": 0.48, "slope_cm-1_per_GPa": 3.4, "kinetic_energy_and_motion": "O 89%; stretches Ge–O"}, {"frequency_cm-1": 871, "symmetry": "B1", "allowed_in": "Raman", "gruneisen_parameter": 0.39, "slope_cm-1_per_GPa": 2.8, "kinetic_energy_and_motion": "O 93%; stretches Ge–O"}], "bulk_modulus_GPa": 124, "percent_change_of_axes_for_1_percent_of_volume": {"a": 0.37, "c": 0.26}}, "ground_state": {"method": "r²SCAN", "program": "dft", "energy_above_hull_meV_per_atom": 2, "magnetic_order": "none"}, "notes_on_the_results": {"notes": ["A separate calculation of its harmonic spectrum, by frozen waves, found no imaginary mode at its own wavevectors."]}, "run_times": {"this_property": ["r²SCAN relaxation in a fixed cell, 5 runs (50 atoms, 72 k-points): from 32 s (2 steps) to 63 s (5 steps) on 16 vCPUs (AMD EPYC), summing to 3.7 min.", "r²SCAN DFPT Γ-point phonons with their ground state, 3 runs (50 atoms, 16 k-points): 2.1 to 2.3 min each on 16 vCPUs (AMD EPYC), summing to 6.5 min.", "Together these used 2.7 vCPU-hours."]}}